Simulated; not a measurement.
{"formula": "ZnMnF6", "space_group": "R-3", "property": "effective masses", "method": {"name": "r²SCAN+U without spin–orbit coupling or phonons, as the bare bands' conductivity masses, averaged over each edge's carriers at 300 K", "program": "The DFT code and BoltzTraP2 26.3.1"}, "notes": ["A carrier's mass is the harmonic mean over directions.", "The distance to the next band is the least at one k-point, among the states within 0.1 eV of the edge.", "A density-of-states mass is that of one band with both spins which would hold as many carriers.", "The moments are held in their order, which a real crystal may have lost at 300 K. Another order, even of nearly the same energy, can halve or double a heavy mass.", "These masses can depend strongly on the U, and with the same U two codes differed by a quarter in one of our tests. Real carriers in such a crystal may hop as small polarons, which are left out.", "Coordinates of k are in the reciprocal axes of the conventional cell.", "The remaining notes are on the crystal's structure and ground state.", "In our tests on five chlorides and bromides, the gap in r²SCAN with a U was up to 1.5 eV too narrow. We have tested no fluoride, whose gap may be several eV too narrow.", "r²SCAN+U can choose the wrong magnetic order, or give one to a crystal that really has none."], "caution": "Some of these results are doubtful; see the notes after them.", "structure": {"cell": {"a": 4.939, "c": 13.283}, "sites": [["Zn", "3a", 0, 0, 0], ["Mn", "3b", 0, 0, 0.5], ["F", "18f", 0.0207, 0.3823, 0.2457]], "relaxed_in": "r²SCAN+U (U = 1.7 eV on Mn)", "starting_structure": "a calculated one from the Materials Project"}, "values": {"electron_mass_mₑ": 3.0, "electron_masses_by_direction_mₑ": {"in the ab plane": 3.8, "along c": 2.2}, "electron_density_of_states_mass_mₑ": 4.1, "effective_density_of_conduction_states_at_300_K_per_cm3": 2.1e+20, "conduction_bottom_at": "zone-boundary point k = (0, 0.5, 1)", "distance_to_the_next_conduction_band_of_its_spin_eV": 0.41, "distance_to_the_conduction_bottom_of_the_other_spin_eV": 0.97, "hole_mass_mₑ": 11, "hole_masses_by_direction_mₑ": {"in the ab plane": 10, "along c": 13}, "hole_density_of_states_mass_mₑ": 12, "effective_density_of_valence_states_at_300_K_per_cm3": 9.8e+20, "valence_top_at": "zone-boundary point k = (0, 0.5, 1)", "distance_to_the_next_valence_band_of_its_spin_eV": 0.0, "distance_to_the_valence_top_of_the_other_spin_eV": 0.08}, "ground_state": {"method": "r²SCAN+U", "program": "dft", "energy_above_hull_meV_per_atom": 0, "magnetic_order": "ferromagnetic"}, "notes_on_the_results": {"on_the_method": {"known_error": "We have no test on magnets or on bands as narrow as its electrons' and holes', whose masses depend strongly on the functional and the U, and whose real carriers often hop as small polarons."}}, "run_times": {"this_property": ["r²SCAN+U single point with band energies, 4 runs (8 atoms, 8×8×8 k-mesh, spin-polarised): from 9 s (bands at 125 k-points) to 15 s (bands at 320 k-points) on 16 vCPUs (AMD EPYC), summing to 46 s.", "r²SCAN+U single point with band energies (8 atoms, 8×8×8 k-mesh, bands at 14 k-points, spin-polarised): 13 s on 4 vCPUs (AMD EPYC).", "BoltzTraP2, band interpolation and Boltzmann transport (8 atoms, 8 bands, 388 irreducible k-points): 13 s on 4 vCPUs (AMD EPYC).", "Together these used 14 vCPU-minutes."]}}